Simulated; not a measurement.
{"formula": "MgInGa2", "space_group": "Cmcm", "property": "Bader charges", "method": {"name": "r²SCAN, with Bader's analysis of the density", "program": "our DFT code", "known_error": "In our tests on over 100 crystals, our DFT code's and VASP's mean charges of an element differed by 0.01 e in the median, and by about 0.3 e at most, in perchlorates, where our DFT code's match a calculation with all the electrons."}, "notes": ["A Bader charge is not an oxidation state: in a salt it's usually smaller, and in an alloy it also counts how the atoms share the space.", "Our own script averages the atoms' charges, and gives any maximum of the density on a bond between two like atoms of a non-metal or metalloid to those atoms.", "Electrons between the atoms, as in an electride, count as an atom's unless the density has a maximum there."], "values": {"mean_charges_e": {"Mg": 1.5, "In": 0.11, "Ga": -0.81}, "mean_basin_volumes_Å3": {"Mg": 7.8, "In": 24.4, "Ga": 25.9}}, "structure": {"cell": {"a": 4.15, "b": 12.204, "c": 6.641}, "sites": [["Mg", "4c", 0, 0.2333, 0.25], ["In", "4c", 0, 0.9445, 0.25], ["Ga", "8f", 0, 0.3958, 0.5523]], "relaxed_in": "r²SCAN", "starting_structure": "a calculated one from the Alexandria database"}, "ground_state": {"method": "r²SCAN", "program": "our DFT code", "energy_above_hull_meV_per_atom": 102, "magnetic_order": "none"}, "run_times": {"this_property": ["Our DFT code, r²SCAN single point with Bader charges (8 atoms, 540 k-points): 50 s on 4 vCPUs (Intel Xeon)."]}}